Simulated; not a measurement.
{"formula": "Tl2Ba2PbCu2O8", "space_group": "I4/mmm", "property": "refractive index and optical absorption", "method": {"name": "r²SCAN by independent particles, moved to HSE06's gap, without excitons, local fields, phonons or spin–orbit coupling", "program": "dft", "known_error": "We have no test on magnets, and in our tests on 54 other crystals with direct gaps over 1.2 eV, it missed the refractive index measured below the gap by 3% on average."}, "notes": ["The onsets share the error of HSE06's gap. In our tests on nine magnetic oxides of copper, HSE06's gap was always wider than the measured one, by 1.4 eV on average.", "The remaining notes are on the crystal's structure and ground state.", "r²SCAN binds monovalent Cu in oxides too weakly against divalent Cu and the metal, by about 0.1 eV for each Cu atom in our test against measurement. So it makes Cu₂O unstable against CuO and Cu, though the real one is stable.", "r²SCAN can choose the wrong magnetic order, or give one to a crystal that really has none."], "caution": "Some of these results are doubtful; see the notes after them.", "values": {"refractive_index_at_long_wavelengths": 2.57, "electronic_permittivity": 6.61, "refractive_index_at_589_nm": 4.4, "refractive_index_at_589_nm_by_polarisation": {"across c": 5.07, "along c": 2.6}, "birefringence_at_long_wavelengths": 0.051, "birefringence_at_589_nm": 2.48, "abbe_number": null, "onset_of_direct_absorption_at_1_per_μm_eV": 1.73, "onset_above_band_gap_eV": 0.59, "onset_of_direct_absorption_at_10_per_μm_eV": 2.09, "direct_absorption_at_589_nm_per_μm": 16, "efficiency_of_an_ideal_solar_cell_0.5_μm_thick_by_direct_absorption_percent": 16.4}, "structure": {"cell": {"a": 3.884, "c": 30.724}, "sites": [["Tl", "4e", 0, 0, 0.2866], ["Ba", "4e", 0, 0, 0.1204], ["Pb", "2a", 0, 0, 0], ["Cu", "4e", 0, 0, 0.4422], ["O", "4e", 0, 0, 0.2204], ["O", "4e", 0, 0, 0.3513], ["O", "8g", 0, 0.5, 0.0593]], "relaxed_in": "r²SCAN", "starting_structure": "a calculated one from the Open Quantum Materials Database"}, "ground_state": {"method": "r²SCAN", "program": "dft", "energy_above_hull_meV_per_atom": 54, "magnetic_order": "antiferromagnetic"}, "notes_on_the_results": {"notes": ["Every transition is moved up by 0.91 eV, which makes the least direct gap 1.43 eV, as in HSE06. The band gap in HSE06 is 1.14 eV, and without phonons nothing is absorbed between the two.", "The transition across r²SCAN's least direct gap is forbidden or nearly so: its Kane energy 2|p|²/m is under 0.01 eV. No transition at that point up to 3.0 eV higher has a mean Kane energy of 1 eV.", "Direct absorption that is under 1 per μm, but can still matter in a thick piece, begins at the least direct gap of 1.43 eV.", "Some polarisation reaches 1 per μm at 1.72 eV, and at 1.84 eV all of them do, a spread of 0.12 eV. By axis, it is first reached at 1.72 eV across c and 1.84 eV along c.", "Up to 8 eV, the mean ε₂, smoothed by 0.1 eV, has peaks of 10 at 2.2 eV, 3.3 at 4.3 eV, 4.6 at 5.1 eV and 8.0 at 7.5 eV.", "Light of 589 nm lies above the direct gap, so the index there is the real part of a complex one, which we haven't tested and which can change fast with the wavelength. The mean index doesn't rise from 656 nm to 486, where it is 3.46 and 1.81, so it has no Abbe number.", "Sunlight (AM1.5G) offers 42.9 mA/cm² above the band gap of 1.14 eV, of which a film 500 nm thick on a mirror, with no reflection at its front, absorbs 21.5 by direct transitions. With only the radiative loss of a perfect absorber with that gap, a film's efficiency would be 16.4%. That is as uncertain as the absorption near the edge.", "The shift exceeds the gap that it corrects, so the strength of the absorption near the edge is uncertain. Where that absorption is strong, the index is uncertain too, even at long wavelengths. In a magnet one shift for all transitions is crude, and those within an ion's own shell, which colour many such crystals, are missing. If p, d or f levels of Tl and Pb form a band edge, spin–orbit coupling mixes them, which can brighten a weak or forbidden transition, though not one that parity forbids, and can shrink the spread between polarisations.", "The remaining notes are on the crystal's structure and ground state.", "The ground state's band edges weren't searched for again with spin–orbit coupling, so its gap with that may be too wide.", "Without a U, the gap in r²SCAN of a compound with moments on an open d shell can be several times too narrow."]}, "run_times": {"this_property": ["HSE06 single point with band energies (30 atoms, 20 k-points, bands at 5 k-points, spin-polarised): 2.5 min on 16 vCPUs (Intel Xeon).", "r²SCAN single point with independent-particle optics (30 atoms, 196 k-points, 262 bands, k·p interpolation between the k-points, spin-polarised): 4.6 min on 16 vCPUs (Intel Xeon).", "r²SCAN single point with independent-particle optics (30 atoms, 196 k-points, 1 k-point for the optics, 60 empty bands, spin-polarised): 2.9 min on 16 vCPUs (Intel Xeon).", "Together these used 2.7 vCPU-hours."]}}